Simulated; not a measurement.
{"fragment": "SiO", "formula": "SiO", "face": "Ru(10-11)", "about": "Part of a network of reactions for the thermal atomic layer deposition of Ru on itself. The slab was cut from the crystal at rev-vdW-DF2's lattice (a = 2.711, c = 4.276 Å), and is 6.5 Å thick, with its lowest 50% of atoms held. In rev-vdW-DF2 its surface energy is 10% above that of the lowest face that was tried, (0001). In rev-vdW-DF2's tests of this slab with Cl, CO and an adatom, a finer k-mesh than the energies' moved an energy of adsorption by up to 0.02 eV (1.0%), a wider cell (where the site was the same) by 0.008 eV (0.4%), and more held layers by 0.09 eV (4.8%), where the percentages are of those energies' mean size.", "method": "Plane-wave PAW DFT. rev-vdW-DF2 made the structures and vibrations, from starts that learned potentials proposed, and r²SCAN+rVV10, optB88-vdW and RPBE are single points on those structures. optB88-vdW is close kin to rev-vdW-DF2, so their agreement shows little, and RPBE has no dispersion, so it binds large fragments too weakly. A star marks what is adsorbed. Each fragment is alone in its cell on a clean face, where a film that grows is crowded and rough. Energies are electronic, with no zero-point energy unless they say so. The slab is Ru56, with its lowest 28 atoms held, in a cell of 0.93 nm² by 22.5 Å, with a dipole correction. Its k-mesh is 2×2 shifted for structures and 3×3 for energies, which are extrapolated from a Gaussian smearing of 0.2 eV. Each energy had a search for lower electronic states. rev-vdW-DF2's also tested for a magnet, and the other methods have spin only where it found one. Free molecules and solids were relaxed in rev-vdW-DF2 too, in cells and meshes of their own, and each method has one cutoff for them and the slab. Atoms count as bonded within 1.22 times the sum of their covalent radii plus 0.1 Å, and hollows of different stacking aren't told apart. Wavenumbers are with the slab held still, so by the reduced mass the stretch of a bond to one of its atoms is too low, by up to about half where that atom is much the lighter.", "search": "The learned potential PET-MAD relaxed 40 starts, which were made by docking it at random sites. It then tried 16 changes to the lowest. Another learned potential relaxed 48 more starts. DFT relaxed 5 of the proposed structures.", "known_errors": ["Against 9 binding energies of H, O and small molecules on Ru, Rh and Ir, derived from measurements, the mean absolute error was 0.33 eV (29% of the mean size) in rev-vdW-DF2, 0.49 (43%) in r²SCAN+rVV10, 0.33 (29%) in optB88-vdW and 0.29 (25%) in RPBE. In rev-vdW-DF2, all of them were too strong. RPBE's error is mostly that of NH₃ and two alkanes, which it binds too weakly or not at all. In rev-vdW-DF2, 7 differences between them of over 0.2 eV (0.61 on average) were 25% off, and 100% had the right sign. So rev-vdW-DF2 missed our pass mark (0.2 eV and 25%, with differences under 50% off and 85% right in sign). Trends between faces are barely tested. No measured case had a halogen, a precursor or a large ligand, or was on Mo or a compound.", "No measured case had B, Si, P, a bare cluster or a C–C scission, and the error in an energy of formation grows with each atom.", "A random 75 early fragments were searched again, about three times as hard and from another seed. In rev-vdW-DF2 that found a state over 0.1 eV lower (3% of a mean formation energy) in 6 of them, by at most 0.8 eV. The larger ones among them had had about 50 to 65 starts on PET-MAD, where later ones have 112."], "adsorption_energy_eV": {"reaction": "SiO(g) → SiO*", "rev-vdW-DF2": -3.49, "r²SCAN+rVV10": -4.05, "optB88-vdW": -3.34, "RPBE": -2.77, "range": "1.28 eV, 38% of their mean size (0.71 eV without RPBE)", "signs": "agree"}, "formation_energy_eV": {"reaction": "H2O(g) + SiH4(g) → SiO* + 3 H2(g)", "rev-vdW-DF2": -2.18, "r²SCAN+rVV10": -2.29, "optB88-vdW": -2.12, "RPBE": -1.41, "range": "0.88 eV, 44% of their mean size (0.17 eV without RPBE)", "signs": "agree"}, "desorption": {"about": "Whole, by detailed balance with an ideal gas, assuming that every collision sticks with no barrier, on 15 sites a nm². It may react sooner. The adsorbate's atoms vibrate harmonically on a rigid slab, with imaginary modes and those under 50 cm⁻¹ raised to that, which understates the entropy of what is loosely bound.", "°C": [200, 300, 400], "rev-vdW-DF2_zero_point_change_on_adsorbing_eV": 0.05, "free_energy_of_adsorption_at_10_Pa_eV": {"rev-vdW-DF2": [-2.24, -1.99, -1.74], "r²SCAN+rVV10": [-2.8, -2.55, -2.3], "optB88-vdW": [-2.1, -1.84, -1.59], "RPBE": [-1.52, -1.27, -1.02]}, "log10_rate_constant_per_s": {"rev-vdW-DF2": [-19.8, -13.4, -9.0], "r²SCAN+rVV10": [-25.7, -18.3, -13.2], "optB88-vdW": [-18.2, -12.2, -7.9], "RPBE": [-12.1, -7.1, -3.6], "range": [13.6, 11.2, 9.6], "range_without_RPBE": [7.5, 6.1, 5.3]}}, "in_rev-vdW-DF2": {"bonded": "O to 2 Ru; Si to 4 Ru", "bonds_to_the_slab_Å": {"O1–Ru(s)": [2.14, 2.17], "Si2–Ru(s)": [2.36, 2.37, 2.66, 2.67]}, "own_bonds_Å": {"O1–Si2": 1.68}, "bader_charge_e": -0.16, "bader_charges_e": {"O1": -1.27, "Si2": 1.11}, "work_function_eV": {"clean": 5.2, "with_it": 5.17}, "d_band_centre_of_the_bonded_atoms_when_clean_eV": -1.38, "largest_move_of_a_slab_atom_Å": 0.11, "wavenumbers_cm-1": "166 228 252 266 326 762", "poses_and_their_eV_above_it_on_the_structures_mesh": [["O to 2 Ru; Si to 4 Ru", 0.0], ["O to 2 Ru; Si to 4 Ru", 0.07], ["O to 2 Ru; Si to 4 Ru", 0.18], ["Si to 4 Ru", 0.3]], "structure_Å": "O1 0.00 0.00 1.59; Si2 0.01 1.67 1.47; Ru(s) 1.18 -0.02 -0.23; Ru(s) -1.53 -0.03 0.10; Ru(s) 1.23 2.75 -0.25; Ru(s) -1.52 2.79 0.05"}, "run_times": ["a search for a fragment's poses with the learned potential PET-MAD (58 atoms): 110 s on 16 vCPUs (Intel Xeon).", "relaxations with a learned potential, and not DFT (58 atoms): 7 s on one shared H100.", "rev-vdW-DF2 relaxation of a slab, 6 runs (56 to 58 atoms): 27 to 216 s each on 16 vCPUs (AMD EPYC, Intel Xeon).", "rev-vdW-DF2 single point on a slab, with a search for lower electronic states, 3 runs (56 to 58 atoms): 19 to 218 s each on 16 vCPUs (AMD EPYC).", "r²SCAN+rVV10 single point on a slab, with a search for lower electronic states, 2 runs (56 to 58 atoms): 134 to 323 s each on 16 vCPUs (AMD EPYC, Intel Xeon).", "optB88-vdW single point on a slab, with a search for lower electronic states, 2 runs (56 to 58 atoms): 40 to 45 s each on 16 vCPUs (AMD EPYC).", "RPBE single point on a slab, with a search for lower electronic states, 2 runs (56 to 58 atoms): 65 to 88 s each on 16 vCPUs (Intel Xeon).", "rev-vdW-DF2 force constants of an adsorbate by finite differences in the DFT code (58 atoms): 140 s on 16 vCPUs (AMD EPYC)."]}